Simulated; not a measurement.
{"formula": "In3AlAs4", "space_group": "P-43m", "property": "a dopant's or impurity's charge states, levels and formation energy", "of": {"defect": "interstitial Ti"}, "series": ["Guests between the atoms in In3AlAs4 (P-43m)", "Ti between the atoms in different crystals"], "results": {"r²SCAN+rVV10": {"method": {"name": "r²SCAN+rVV10 supercell at one k-point, searched from several starting structures in PBEsol, corrected for its size, and set against HSE06's band edges, with the energies of the states that are stable or nearly so from a larger supercell of 96 atoms at four k-points", "program": "VASP 6.6.1 for the supercells and the alignment of the band edges, and our DFT code for the host's permittivities, gap in HSE06 and competing phases, with our own scripts for the search, the relaxations and the size correction", "known_error": "As it's run here, against 10 measured levels of interstitials (all in Si or Ge), this method was 0.08 eV off on average, or 7% of the gap (18% at worst), where guessing mid-gap is 27% off. Any that it didn't find in the gap (2) count as at its edge. That passed our mark. The tests of the method as it's run here weren't blind: the calculation, and our rules for which values count, were refined after results on those cases had been seen, though nothing was fitted to them. Formation energies were checked only for 8 interstitial 3d metals in Si, and were 0.43 eV (16%) from measured ones on average, and mostly too low.", "formation_energies": "They are VASP's, all lowered by 0.08 eV, which is our DFT code's difference from it on single points at a charge of +2, each with its own elements. That is because VASP's PAW files here are lighter."}, "values": {"host_band_gap_in_HSE06_eV": 1.04, "stable_charges": [4, 3, 2, 1, 0], "further_charges_may_be_stable": true, "transition_levels": [{"charges": "+4/+3", "above_valence_band_eV": 0.13, "below_conduction_band_eV": 0.91}, {"charges": "+3/+2", "above_valence_band_eV": 0.5, "below_conduction_band_eV": 0.54}, {"charges": "+2/+1", "above_valence_band_eV": 0.68, "below_conduction_band_eV": 0.36}, {"charges": "+1/0", "above_valence_band_eV": null, "below_conduction_band_eV": null}], "formation_energy_with_fermi_level_at_valence_band_top_eV": {"+4": 0.68, "+3": 0.81, "+2": 1.31, "+1": 1.99, "0": null}, "formation_energy_with_fermi_level_in_mid_gap_eV": 2.35, "growth_for_these_energies": {"favours_the_defect": "most", "chemical_potentials_from_elements_at_0_K_eV": {"Ti": -1.46}, "in_equilibrium_with": ["the phases into which the crystal would decompose, in its place", "elemental In", "solid InAs from the Materials Project", "solid TiAs from the Materials Project"]}, "unpaired_electrons": {"+4": 0, "+3": 1, "+2": 2, "+1": 3}, "capture_of_a_carrier": {"check_of_the_relaxation_energy": {"method": "r²SCAN+rVV10 in VASP, on its own structures, corrected for each cell's size", "in_the_first_supercell_at_one_k_point_eV": 0.12, "in_96_atoms_with_four_k_points_eV": 0.13}, "charge_before": 3, "captures": "electron", "zero_phonon_line_eV": 0.54, "relaxation_energy_eV": 0.12, "mean_phonon_energy_meV": 24, "huang_rhys_factor": 4.9, "classical_barrier_to_nonradiative_capture_eV": 0.37, "emission_peak_if_radiative_eV": 0.42, "emission_width_at_300_K_eV": 0.19}}, "bader_charges": {"method": "Bader's partition of r²SCAN+rVV10's density in our DFT code, on VASP's structures and spins, in units of e. They are usually much smaller than formal charges.", "by_the_cell's_charge": {"+4": {"guest": 1.5, "nearest_neighbours": [{"element": "As", "count": 4, "mean_charge": -1.19, "in_the_perfect_crystal": -1.15}]}, "+3": {"guest": 1.38, "nearest_neighbours": [{"element": "Al", "count": 2, "mean_charge": 2.06, "in_the_perfect_crystal": 2.08}, {"element": "As", "count": 4, "mean_charge": -1.24, "in_the_perfect_crystal": -1.15}]}, "+2": {"guest": 1.23, "nearest_neighbours": [{"element": "In", "count": 2, "mean_charge": 0.8, "in_the_perfect_crystal": 0.84}, {"element": "Al", "count": 2, "mean_charge": 2.05, "in_the_perfect_crystal": 2.08}, {"element": "As", "count": 4, "mean_charge": -1.25, "in_the_perfect_crystal": -1.15}]}, "+1": {"guest": 1.03, "nearest_neighbours": [{"element": "In", "count": 3, "mean_charge": 0.73, "in_the_perfect_crystal": 0.84}, {"element": "Al", "count": 1, "mean_charge": 2.01, "in_the_perfect_crystal": 2.08}, {"element": "As", "count": 6, "mean_charge": -1.2, "in_the_perfect_crystal": -1.15}]}}}, "second_code": {"method": "Our DFT code repeated the stable states in r²SCAN+rVV10 as single points on VASP's structures and spins, with its own PAW files and its own energies of the elements. It then searched each for a lower electronic state, with the spin free and the atoms held. The structures, the band edges, any change in a larger supercell and any hydrogen-like estimate are taken from the first calculation, so those aren't checked.", "levels_above_valence_band": {"(+4/+3)": {"VASP_eV": 0.13, "dft_eV": 0.13, "difference_as_percent_of_the_gap": -0.3}, "(+3/+2)": {"VASP_eV": 0.5, "dft_eV": 0.51, "difference_as_percent_of_the_gap": 0.5}, "(+2/+1)": {"VASP_eV": 0.68, "dft_eV": 0.7, "difference_as_percent_of_the_gap": 2.3}}, "formation_energy_from_the_elements_in_mid_gap": {"VASP_eV": 0.97, "dft_eV": 0.89, "difference_as_percent": -8.6}, "search_by_charge": {"+4": "It found no state more than 0.05 eV lower.", "+3": "It found no state more than 0.05 eV lower.", "+2": "It found no state more than 0.05 eV lower.", "+1": "It found no state more than 0.05 eV lower."}}, "g0w0": {"method": "Our DFT code ran G₀W₀ from r²SCAN, without spin–orbit coupling, on the host's own cell, with a k-mesh of 3×3×3, and on the defect's closed shells, with the supercell's 48 sites and one k-point. A closed shell's quasiparticle gives the level with the atoms held, and our own code corrects that for the cell's size, taking its charge as a point. VASP's energy of the relaxation that follows is added where an electron leaves, and subtracted where one arrives. A level that takes several electrons at once is the mean of its steps. These levels weren't converged in the cell's size or checked against measurements, and a d or f level can depend strongly on the functional from which G₀W₀ starts.", "host's_gap_eV": 1.07, "levels": {"(+4/+3)": {"r²SCAN+rVV10's_level_as_percent_of_HSE06's_gap": 13, "G₀W₀'s_level_above_its_valence_band_eV": 0.22, "as_percent_of_its_gap": 21, "steps": [{"from_charge": 4, "to_charge": 3, "G₀W₀'s_level_with_the_atoms_held_eV": 0.25, "r²SCAN+rVV10's_relaxation_energy_eV": 0.12, "change_in_a_larger_supercell_eV": 0.09}]}}}}, "HSE06": {"method": {"name": "HSE06 supercell at one k-point, with the atoms relaxed from where r²SCAN+rVV10 left them after a search in PBEsol, and corrected for its size, with r²SCAN+rVV10's changes of energy in a larger supercell of 96 atoms at four k-points", "program": "Our DFT code, after the semilocal runs in VASP 6.6.1, with our own scripts for the search, the relaxations and the size correction", "known_error": "As it's run here, against 9 measured levels of interstitials (all in Si or Ge), this method was 0.13 eV off on average, or 12% of the gap (28% at worst), where guessing mid-gap is 26% off. Any that it didn't find in the gap (2) count as at its edge. That missed our pass mark, since it lacked over a fifth of the levels. It gave no value for 1 more. The tests of the method as it's run here weren't blind: the calculation, and our rules for which values count, were refined after results on those cases had been seen, though nothing was fitted to them."}, "values": {"host_band_gap_eV": 1.04, "stable_charges": [3, 2, 1, 0], "further_charges_may_be_stable": true, "transition_levels": [{"charges": "+3/+2", "above_valence_band_eV": 0.44, "below_conduction_band_eV": 0.6}, {"charges": "+2/+1", "above_valence_band_eV": 0.81, "below_conduction_band_eV": 0.23}, {"charges": "+1/0", "above_valence_band_eV": null, "below_conduction_band_eV": null}], "capture_of_a_carrier": {"check_of_the_relaxation_energy": {"method": "r²SCAN+rVV10 in VASP, on its own structures, corrected for each cell's size", "in_the_first_supercell_at_one_k_point_eV": 0.12, "in_96_atoms_with_four_k_points_eV": 0.13}, "charge_before": 3, "captures": "electron", "zero_phonon_line_eV": 0.6, "relaxation_energy_eV": 0.14, "mean_phonon_energy_meV": 26, "huang_rhys_factor": 5.4, "classical_barrier_to_nonradiative_capture_eV": 0.38, "emission_peak_if_radiative_eV": 0.46, "emission_width_at_300_K_eV": 0.21}}}, "DD-RSH-CAM": {"method": {"name": "DD-RSH-CAM supercell at one k-point, with the atoms relaxed from where r²SCAN+rVV10 left them after a search in PBEsol, and corrected for its size, with r²SCAN+rVV10's changes of energy in a larger supercell of 96 atoms at four k-points", "program": "Our DFT code, after the semilocal runs in VASP 6.6.1, with our own scripts for the search, the relaxations and the size correction", "known_error": "As it's run here, against 9 measured levels of interstitials (all in Si or Ge), this method was 0.23 eV off on average, or 20% of the gap (54% at worst), and mostly too high, where guessing mid-gap is 26% off. Any that it didn't find in the gap (2) count as at its edge. That missed our pass mark, since it lacked over a fifth of the levels. It gave no value for 1 more. The tests of the method as it's run here weren't blind: the calculation, and our rules for which values count, were refined after results on those cases had been seen, though nothing was fitted to them."}, "values": {"host_band_gap_eV": 1.15, "stable_charges": [3, 2, 1, 0], "further_charges_may_be_stable": true, "transition_levels": [{"charges": "+3/+2", "above_valence_band_eV": 0.36, "below_conduction_band_eV": 0.8}, {"charges": "+2/+1", "above_valence_band_eV": 0.96, "below_conduction_band_eV": 0.19}, {"charges": "+1/0", "above_valence_band_eV": null, "below_conduction_band_eV": null}], "capture_of_a_carrier": {"check_of_the_relaxation_energy": {"method": "r²SCAN+rVV10 in VASP, on its own structures, corrected for each cell's size", "in_the_first_supercell_at_one_k_point_eV": 0.12, "in_96_atoms_with_four_k_points_eV": 0.13}, "charge_before": 3, "captures": "electron", "zero_phonon_line_eV": 0.8, "relaxation_energy_eV": 0.15, "mean_phonon_energy_meV": 28, "huang_rhys_factor": 5.5, "classical_barrier_to_nonradiative_capture_eV": 0.69, "emission_peak_if_radiative_eV": 0.65, "emission_width_at_300_K_eV": 0.22}}}}, "agreement": "The functionals r²SCAN+rVV10, HSE06 and DD-RSH-CAM agree that this defect can turn positive (a donor level), but not on its charges: in r²SCAN+rVV10 it is stable at a charge of +4, +3, +2, +1 and 0; in HSE06 and DD-RSH-CAM at +3, +2, +1 and 0. A level counts here however deep it is, and needn't dope the crystal. Further charges may be stable in each. Of the levels that can be compared, (+2/+1) differs most: r²SCAN+rVV10, HSE06 and DD-RSH-CAM put it 65%, 78% and 83% of the way up their gaps, and differ by 18% of the gap. Levels that aren't settled in r²SCAN+rVV10, HSE06 and DD-RSH-CAM are left out of this comparison, and may differ more. These results aren't independent: the hybrids start from r²SCAN+rVV10's structures and spins, or from each other's, and try no other charge, and r²SCAN+rVV10 takes HSE06's band edges.", "formation_energy_from_the_elements_in_mid_gap": {"about": "The guest comes from its element at 0 K, and any atom that it replaces returns to its own, so no compound limits their chemical potentials. The Fermi level is in the middle of HSE06's gap, and each method has its own lowest charge there. The elements have r²SCAN's structures and magnetic orders in each method, but for weak moments and moves worth under 0.05 eV, and any change that r²SCAN found in a larger supercell is added in each. Unless it's noted otherwise, the r²SCAN and rev-vdW-DF2 values are VASP's, shifted by our DFT code's difference from it on single points in r²SCAN. The HSE06 value comes from the same code and supercells as its levels, with no dispersion forces. The rev-vdW-DF2 value comes from single points in VASP on r²SCAN's structures and spins, at each charge within 0.5 eV of the lowest in r²SCAN. HSE06's and rev-vdW-DF2's formation energies haven't been checked against measurements. The charge in mid-gap is +2 in r²SCAN+rVV10, +2 in HSE06, +3 in rev-vdW-DF2. HSE06's value rests on elemental Ti, and a hybrid is poorly suited to a metal with partly filled d bands.", "r²SCAN+rVV10": {"program": "VASP, shifted towards our DFT code", "charge": 2, "energy_eV": 0.89}, "HSE06": {"program": "our DFT code", "charge": 2, "energy_eV": 0.62, "by_charge_with_fermi_level_at_valence_band_top_eV": {"+3": -0.85, "+2": -0.42, "+1": 0.39}}, "rev-vdW-DF2": {"program": "VASP, shifted towards our DFT code", "charge": 3, "energy_eV": 1.03}, "agreement": {"on_the_sign": "they agree", "spread_eV": 0.41, "spread_as_percent_of_the_mean_size": 48}}, "explaining_quantities": {"about": "These are for the first supercell, and the charges that came out stable, except those whose energy is only an estimate. Each functional relaxes from the last one's structure, and stops once it's predicted to gain under 8 meV more (16 in r²SCAN, after its first step), so distances may be a few hundredths of an Å off its own minimum, or still the last one's. One k-point can split bonds that should be equal, by as much as 6% for a soft centre in a narrow gap, and so a splitting of that size doesn't show a real distortion. A guest's move off its site may be false too. Orbitals are Kohn–Sham ones at the supercell's one k-point, which misses the band edges, and count from that functional's own valence-band top with no correction for the cell's charge, so they aren't transition levels. The nearest atoms needn't all be bonded.", "host_band_edges_on_r²SCAN+rVV10's_structure_with_the_mean_potentials_aligned": {"r²SCAN+rVV10": {"valence_band_top_eV": 0.0, "conduction_band_bottom_eV": 0.74}, "HSE06": {"valence_band_top_eV": -0.17, "conduction_band_bottom_eV": 0.87}}, "host_static_permittivity_in_r²SCAN_principal_values": [13.6, 13.6, 13.6], "r²SCAN+rVV10": {"moments_and_shares": "within VASP's atomic spheres", "by_charge": {"+4": {"nearest_atoms_Å": {"As": [2.49, 2.49, 2.49, 2.5]}, "largest_move_of_a_host_atom_Å": 0.22, "the_cell's_moment_μB": 0, "highest_filled_orbital": {"eV": -0.63, "percent_on_the_guest": 0}, "lowest_empty_orbital": {"eV": 0.74, "percent_on_the_guest": 73}}, "+3": {"nearest_atoms_Å": {"As": [2.54, 2.54, 2.55, 2.55], "Al": [3.09, 3.1], "In": [3.15, 3.16, 3.16, 3.16]}, "largest_move_of_a_host_atom_Å": 0.18, "the_cell's_moment_μB": 1, "moment_on_the_guest_μB": 0.86, "highest_filled_orbital": {"eV": 0.41, "percent_on_the_guest": 78}, "lowest_empty_orbital": {"eV": 0.79, "percent_on_the_guest": 70}}, "+2": {"nearest_atoms_Å": {"As": [2.56, 2.58, 2.6, 2.6], "Al": [3.05, 3.09], "In": [3.1, 3.1, 3.14, 3.15]}, "largest_move_of_a_host_atom_Å": 0.15, "the_cell's_moment_μB": 2, "moment_on_the_guest_μB": 1.33, "highest_filled_orbital": {"eV": 0.65, "percent_on_the_guest": 69}, "lowest_empty_orbital": {"eV": 1.33, "percent_on_the_guest": 67}}, "+1": {"nearest_atoms_Å": {"Al": [2.72], "In": [2.83, 2.84, 2.84], "As": [2.88, 2.9, 2.9, 2.99, 3.0, 3.01]}, "largest_move_of_a_host_atom_Å": 0.26, "the_cell's_moment_μB": 3, "moment_on_the_guest_μB": 1.88, "highest_filled_orbital": {"eV": 0.85, "percent_on_the_guest": 75}, "lowest_empty_orbital": {"eV": 1.93, "percent_on_the_guest": 16}}}}, "HSE06": {"moments_and_shares": "Hirshfeld's and Voronoi's, in our DFT code", "by_charge": {"+3": {"no_atom_moved_in_this_functional": true, "nearest_atoms_Å": {"As": [2.54, 2.54, 2.55, 2.55], "Al": [3.09, 3.1], "In": [3.15, 3.16, 3.16, 3.16]}, "largest_move_of_a_host_atom_Å": 0.18, "the_cell's_moment_μB": 1, "moment_on_the_guest_μB": 0.88, "highest_filled_orbital": {"eV": -0.26, "percent_on_the_guest": 49}, "lowest_empty_orbital": {"eV": 1.36, "percent_on_the_guest": 49}}, "+2": {"nearest_atoms_Å": {"As": [2.57, 2.58, 2.61, 2.61], "Al": [3.06, 3.08], "In": [3.09, 3.1, 3.14, 3.14]}, "largest_move_of_a_host_atom_Å": 0.15, "the_cell's_moment_μB": 2, "moment_on_the_guest_μB": 1.46, "highest_filled_orbital": {"eV": 0.35, "percent_on_the_guest": 48}, "lowest_empty_orbital": {"eV": 1.92, "percent_on_the_guest": 32}}, "+1": {"no_atom_moved_in_this_functional": true, "nearest_atoms_Å": {"Al": [2.72], "In": [2.83, 2.84, 2.84], "As": [2.88, 2.9, 2.9, 2.99, 3.0, 3.01]}, "largest_move_of_a_host_atom_Å": 0.26, "the_cell's_moment_μB": 3, "moment_on_the_guest_μB": 2.04, "highest_filled_orbital": {"eV": 0.67, "percent_on_the_guest": 58}, "lowest_empty_orbital": {"eV": 2.31, "percent_on_the_guest": 5}}}}, "DD-RSH-CAM": {"moments_and_shares": "Hirshfeld's and Voronoi's, in our DFT code", "by_charge": {"+3": {"no_atom_moved_in_this_functional": true, "nearest_atoms_Å": {"As": [2.54, 2.54, 2.55, 2.55], "Al": [3.09, 3.1], "In": [3.15, 3.16, 3.16, 3.16]}, "largest_move_of_a_host_atom_Å": 0.18, "the_cell's_moment_μB": 1, "moment_on_the_guest_μB": 0.91, "highest_filled_orbital": {"eV": -0.59, "percent_on_the_guest": 9}, "lowest_empty_orbital": {"eV": 1.48, "percent_on_the_guest": 45}}, "+2": {"nearest_atoms_Å": {"As": [2.59, 2.6, 2.62, 2.62], "Al": [3.06, 3.08], "In": [3.1, 3.1, 3.14, 3.14]}, "largest_move_of_a_host_atom_Å": 0.15, "the_cell's_moment_μB": 2, "moment_on_the_guest_μB": 1.55, "highest_filled_orbital": {"eV": 0.04, "percent_on_the_guest": 42}, "lowest_empty_orbital": {"eV": 2.02, "percent_on_the_guest": 21}}, "+1": {"nearest_atoms_Å": {"Al": [2.71], "In": [2.83, 2.84, 2.84], "As": [2.88, 2.89, 2.9, 2.98, 2.99, 3.0]}, "largest_move_of_a_host_atom_Å": 0.26, "the_cell's_moment_μB": 3, "moment_on_the_guest_μB": 2.07, "highest_filled_orbital": {"eV": 0.57, "percent_on_the_guest": 58}, "lowest_empty_orbital": {"eV": 2.35, "percent_on_the_guest": 3}}}}}, "structure": {"host": {"relaxed_in": "r²SCAN+rVV10", "relaxed_by": "our DFT code", "cell": {"a": 5.973}, "sites": [["In", "3c", 0, 0.5, 0.5], ["Al", "1a", 0, 0, 0], ["As", "4e", 0.2392, 0.2392, 0.2392]], "starting_structure": "an ordered model of a disordered alloy, made by putting other elements into a structure from the Materials Project or the Crystallography Open Database and relaxing it with the learned potential PET-OMat"}, "defect_in_r²SCAN+rVV10": {"supercell_vectors_Å": [[-5.973, -5.973, 5.973], [-5.973, 5.973, 5.973], [-5.973, 0.0, -11.945]], "the_16_nearest_atoms_from_the_guest_by_charge_Å": {"+4": [["As", 1.51, 1.39, -1.4], ["As", -1.52, 1.39, 1.41], ["As", 1.51, -1.41, 1.4], ["As", -1.52, -1.41, -1.4], ["Al", 3.13, 0.0, 0.01], ["Al", -3.13, -0.01, 0.0], ["In", -0.01, 3.19, 0.0], ["In", -0.01, -3.19, 0.0], ["In", 0.0, -0.02, -3.19], ["In", -0.01, -0.03, 3.2], ["As", 4.44, 1.43, 1.47], ["As", -4.44, 1.43, -1.47], ["As", 4.48, -1.45, -1.43], ["As", -4.49, -1.45, 1.43], ["In", 2.92, -2.9, -2.9], ["In", -2.93, -2.9, 2.9]], "+3": [["As", -1.55, -1.43, -1.42], ["As", -1.55, 1.42, 1.43], ["As", 1.55, -1.43, 1.43], ["As", 1.56, 1.42, -1.43], ["Al", 3.09, 0.0, 0.01], ["Al", -3.1, 0.0, 0.0], ["In", 0.0, 3.15, 0.0], ["In", 0.01, -0.01, -3.16], ["In", 0.0, -3.16, 0.01], ["In", -0.01, -0.02, 3.16], ["As", -4.44, 1.43, -1.46], ["As", 4.44, 1.43, 1.46], ["As", 4.47, -1.44, -1.42], ["As", -4.47, -1.44, 1.42], ["As", 1.59, 4.56, 1.47], ["As", -1.58, 1.44, -4.57]], "+2": [["As", -1.54, 1.46, 1.44], ["As", -1.6, -1.43, -1.43], ["As", 1.58, 1.47, -1.45], ["As", 1.58, -1.45, 1.48], ["Al", 3.05, 0.01, 0.02], ["Al", -3.09, 0.01, 0.0], ["In", 0.01, -3.09, 0.03], ["In", 0.01, 0.02, -3.1], ["In", 0.01, -0.02, 3.14], ["In", 0.01, 3.15, -0.01], ["As", 4.43, -1.42, -1.41], ["As", 4.42, 1.44, 1.46], ["As", -4.45, 1.45, -1.44], ["As", -4.46, -1.43, 1.45], ["As", -1.58, 1.46, -4.55], ["As", 1.56, -4.57, -1.43]], "+1": [["Al", -1.57, -1.58, 1.56], ["In", 1.65, 1.62, 1.62], ["In", -1.65, 1.62, -1.64], ["In", 1.61, -1.65, -1.65], ["As", -0.04, -0.1, 2.88], ["As", -2.9, -0.1, 0.05], ["As", -0.07, -2.9, 0.06], ["As", -0.06, 2.99, 0.05], ["As", 3.0, -0.09, 0.05], ["As", -0.09, -0.08, -3.01], ["In", -1.47, 1.44, 4.46], ["Al", 4.45, -1.5, 1.48], ["Al", -1.47, 4.47, 1.45], ["In", 1.48, 1.45, -4.47], ["In", 1.48, 4.46, -1.49], ["In", 4.48, 1.46, -1.48]]}}}, "notes": {"on all the methods": ["Charges from +4 to −4 were calculated, in a supercell of 48 atoms whose images lie 10.3 Å apart. There, at one mean-value k-point, away from Γ, VASP relaxed 114 defect structures with PBEsol, and then, with r²SCAN+rVV10, the best at each charge that the defect held. A relaxation stops, often at its first step in the second functional, once it is predicted to gain under 4 meV more in the first or 8 meV in the second (16 after its first step), and that gain is counted. One that runs out of steps may have up to 50 meV left. The size correction (after Kumagai and Oba) uses a static permittivity of 13.6. Of the structures in PBEsol, 48 began from random places, at charges of +4, +3, +2 and +1. Where PBEsol left other forms near the best there, the lowest few were relaxed in r²SCAN+rVV10 too. Last, six in PBEsol began from the best structure of a nearby charge. That stage, with its finds carried to nearby charges, lowered the first supercell's own state by 0.43 eV at +1. Since the first supercell's size can decide between close structures, one more of them, at a charge of +2, was relaxed in r²SCAN+rVV10 in a larger one too. No clearly lower state came of that.", "Only its likeliest places and some random ones were calculated, so a lower one may have been missed.", "A guest that takes a host atom's site, and leaves that atom between the others, can count as this defect too, but the search often misses such forms. The values aren't compared with those of the two as separate defects, which may cost less.", "Only the nearest neighbours are listed, so longer bonds may be left out.", "Every value leaves out spin–orbit coupling, which in r²SCAN+rVV10 narrows the host's gap by 0.10 eV (14%).", "The host was relaxed with its symmetry kept. On a coarser k-mesh that both codes took, VASP's gap with the supercell's PAW files differs from our DFT code's in HSE06 by −0.013 eV (−1.3%), and in DD-RSH-CAM by −0.074 eV (−6.4%). The conduction-band bottom is set by our DFT code's gap, so depths below it from VASP's cells would change by as much against VASP's own.", "DD-RSH-CAM's share of exact exchange comes from the electronic permittivity in r²SCAN, and wasn't made self-consistent. Fitted to the screening in the random-phase approximation on r²SCAN's bands, its inverse range is 1.17 Å⁻¹.", "The search can still miss a lower structure. In 91 settled defects of a random sample, twelve further random starting structures at each charge that they held lowered the least energy at some Fermi level by over 0.1 eV in 11, in r²SCAN's first supercell. The median of those falls was 0.4 eV (17% of the gap), and the largest 1.9 eV. Counting unstable charges too, 27 of 424 states fell by over 0.1 eV. This record's values include no such further random structures.", "At a charge of +1, the stage with random starts replaced the search's earlier state, for a gain of under 0.5 eV. That earlier state didn't go on to any larger supercell or hybrid, where it could be the lower. ", "To scale any error here, 0.1 eV is 9.6% of this crystal's gap in HSE06. The tests and other runs of ours that the methods' notes cite mostly used earlier builds of the programs."], "on r²SCAN+rVV10": ["Aligned by the mean electrostatic potential, HSE06's valence-band top lies 0.17 eV below r²SCAN+rVV10's, and its conduction-band bottom 0.13 eV above r²SCAN+rVV10's, whose gap is 0.74 eV with the supercell's settings. Unless it is said below, a deep level stays put while those edges move, so its depth changes by that edge's shift.", "With r²SCAN+rVV10, VASP also relaxed the states that are stable or nearly so in a larger supercell, of 96 atoms whose images lie 14.6 Å apart, and corrected them likewise. That changed their energies by −0.23 eV at +4, −0.14 eV at +3, −0.02 eV at +2 and +0.01 eV at +1. In that cell they and the perfect crystal were last relaxed with four k-points in place of one, which by itself changed their energies by up to 0.05 eV. The results include those changes, while the structures and the relaxation that follows a capture are the first cell's. Any other charge takes the change of the nearest one that was repeated. Counting from the valence-band top, the first cell alone gave (+4/+3) at 0.04 eV; (+3/+2) at 0.38 eV; (+2/+1) at 0.65 eV; (+1/0) not settled. A still larger cell might move (+3/+2) by up to as much again, either way.", "The level (+1/0) isn't given: a further electron may well be held like the one before it, but this method can't show how deeply. It isn't known whether the defect can turn negative.", "At a charge of +4, it has 4 As at 2.49 Å. At a charge of +3, with one unpaired electron and 92% of the atoms' spin on one Ti, it has 4 As at 2.55 Å and 2 Al at 3.09 Å. At a charge of +2, with two unpaired electrons and 87% of the atoms' spin on one Ti, it has 4 As at 2.56 to 2.60 Å, 2 Al at 3.05 to 3.09 Å and 2 In at 3.10 Å. At a charge of +1, with three unpaired electrons and 86% of the atoms' spin on one Ti, it has 1 Al at 2.72 Å, 3 In at 2.83 Å and 6 As at 2.88 to 3.01 Å.", "These energies put the crystal 8 meV per atom above its competing phases of other formulas, which is within the functional's error, so it is taken as level with them, which narrows the chemical potentials' range or fixes them. From its element at 0 K, whatever else that would form, it costs 1.46 eV less.", "At a charge of +3 the defect can capture an electron from the conduction-band bottom, which frees 0.54 eV. The atoms then move, by 1.7 amu^½ Å in mass-weighted distance, and give 0.12 eV to phonons, so the emission peaks at 0.42 eV. By the forces that set off that motion, the phonons' mean energy is 24 meV, and so the Huang–Rhys factor is 4.9. That makes the band 0.13 eV wide at half its height in the cold, and 0.19 eV at 300 K. The two states' parabolas cross 0.37 eV up, which is the classical barrier to capture without light. Any error in HSE06's gap passes into these energies. Stiff modes rule the phonons' mean energy, so the Huang–Rhys factor is a lower bound. This isn't the light of a transition within Ti's own d or f shells, which wasn't calculated. In our tests of an earlier version of this method in GaN, emission peaks were 0.15 to 0.9 eV too low, or 4 to 26% of its gap.", "Where Ti has a partly filled d or f shell, its levels are less sure, since r²SCAN misplaces such a shell. That near the valence-band top, and at so high a charge, (+4/+3) may not lie in the gap at all, given the error of the correction for the cell's size.", "These further numbers aren't settled. By r²SCAN+rVV10's own states, at +4, +3, +2, +1, 0, −1, −2, −3 and −4, (+1/0) lies 1.07 eV inside the conduction band.", "These numbers aren't settled, and are only for information. With the Fermi level at the valence-band top, the formation energy came out at 3.02 eV or less at a charge of 0. A bound isn't a run's energy, but that of the next charge with a weakly bound carrier added.", "With the Fermi level at the valence-band top, the formation energy is 5.95 eV at a charge of −1, 7.98 eV at −2, 10.19 eV at −3 and 12.94 eV at −4. By these runs those charges are never stable, and in a larger cell the defect may not keep them.", "The size correction reaches 2.4 eV in the first supercell, so the energy at a charge of +4 is less sure. The level (+4/+3) lies inside r²SCAN's own valence band, and would leave the gap if it moved with that edge to HSE06's. The charge +2 is stable by only 0.09 eV, which is within this method's error, so it may not be stable at all.", "The chemical potentials rest on energies at 0 K in r²SCAN+rVV10, by our DFT code, of the elements, the host and any competing phases, each relaxed within its symmetry and searched for lower magnetic states in small cells. Those phases were picked from lists of known and predicted crystals by earlier calculations and learned potentials' estimates, so one may have been missed. Unmeasured cells that seem to be only the host with a little of the guest weren't counted."], "on HSE06": ["Our DFT code then relaxed the perfect cell and ten of the defect's structures in HSE06, on the same lattice but without dispersion forces. The perfect cell's atoms hardly moved. The valence-band top and the gap of 1.04 eV are HSE06's by our DFT code for the crystal's own cell, whose atoms were relaxed likewise, but on a k-mesh and with its symmetry kept. That hardly changed the gap.", "At each structure's end our DFT code searched for a lower electronic state, with the net spin free. The atoms were held in that search, so it can miss a state that is lower only once they have moved. At a charge of 0 the state that counts is that search's, with two unpaired electrons, and lies 0.27 eV below the state with no net spin from which the search began, which is part of its gain on relaxing.", "With r²SCAN+rVV10, VASP also relaxed the states that are stable or nearly so in a larger supercell, of 96 atoms whose images lie 14.6 Å apart, and corrected them likewise. That changed their energies by −0.23 eV at +4, −0.14 eV at +3, −0.02 eV at +2 and +0.01 eV at +1. In that cell they and the perfect crystal were last relaxed with four k-points in place of one, which by itself changed their energies by up to 0.05 eV. HSE06 wasn't run in that cell, and its energies at those charges are given the same changes. A still larger cell might move a level by up to as much again, either way. Any other charge takes the change of the nearest one that was repeated.", "As the Fermi level rises through the gap, the defect's charge goes from +3 to +2, then +1, then 0. (+3/+2) lies 0.44 eV above the valence-band top and 0.60 eV below the conduction-band bottom. (+2/+1) lies 0.81 eV above the valence-band top and 0.23 eV below the conduction-band bottom. (+1/0) isn't settled: at a charge of 0, a further electron may well be held like the one before it, but this method can't show by how much. It isn't known whether the defect can turn negative.", "Counting from the valence-band top, the study from r²SCAN+rVV10's energies, in the same gap, has (+4/+3) at 0.13 eV; (+3/+2) at 0.50 eV; (+2/+1) at 0.68 eV; (+1/0) not settled.", "At a charge of +3, with one unpaired electron and 84% of the atoms' spin on one Ti, it has 4 As at 2.55 Å and 2 Al at 3.09 Å. At a charge of +2, with two unpaired electrons and 73% of the atoms' spin on one Ti, it has 4 As at 2.57 to 2.61 Å, 2 Al at 3.06 to 3.08 Å and 2 In at 3.10 Å. At a charge of +1, with three unpaired electrons and 67% of the atoms' spin on one Ti, it has 1 Al at 2.72 Å, 3 In at 2.83 Å and 6 As at 2.88 to 3.01 Å.", "The defect's own relaxation in HSE06 gained 0.01 eV at +4, 0.00 eV at +3, 0.01 eV at +2, 0.00 eV at +1, 0.37 eV at 0, 0.02 eV at −1, 0.03 eV at −2, 0.04 eV at −3 and 0.08 eV at −4.", "At a charge of +3 the defect can capture an electron from the conduction-band bottom, which frees 0.60 eV. The atoms then move, by 1.8 amu^½ Å in mass-weighted distance, and give 0.14 eV to phonons, so the emission peaks at 0.46 eV. By the forces that set off that motion, the phonons' mean energy is 26 meV, and so the Huang–Rhys factor is 5.4. That makes the band 0.14 eV wide at half its height in the cold, and 0.21 eV at 300 K. The two states' parabolas cross 0.38 eV up, which is the classical barrier to capture without light. Any error in HSE06's gap passes into these energies. Stiff modes rule the phonons' mean energy, so the Huang–Rhys factor is a lower bound. This isn't the light of a transition within Ti's own d or f shells, which wasn't calculated. This hybrid's light, as it's calculated here, wasn't checked against measurement.", "Where Ti has a partly filled d or f shell, its levels are less sure, since its starting structures and spins come from semilocal functionals, and a hybrid too can misplace such a shell.", "These further numbers aren't settled. By HSE06's own states, at +4, +3, +2, +1, 0, −1, −2, −3 and −4, (+1/0) lies 1.19 eV inside the conduction band."], "on DD-RSH-CAM": ["Our DFT code then relaxed the perfect cell and ten of the defect's structures in DD-RSH-CAM, on the same lattice but without dispersion forces. The perfect cell's atoms hardly moved. The valence-band top and the gap of 1.15 eV are DD-RSH-CAM's by our DFT code for the crystal's own cell, whose atoms were relaxed likewise, but on a k-mesh and with its symmetry kept. That hardly changed the gap. DD-RSH-CAM's share of exact exchange falls from 100% at short range to 9% at long range, which is the inverse of the crystal's electronic permittivity, and is half way between at 0.4 Å.", "At each structure's end our DFT code searched for a lower electronic state, with the net spin free. The atoms were held in that search, so it can miss a state that is lower only once they have moved. At a charge of 0 the state that counts is that search's, with two unpaired electrons, and lies 0.45 eV below the state with no net spin from which the search began, which is part of its gain on relaxing. At a charge of −2 the state that counts is that search's, with opposed moments and no net spin, and lies 0.08 eV below the state with no net spin from which the search began, which is part of its gain on relaxing. At a charge of −4 the state that counts is that search's, with two unpaired electrons, and lies 0.33 eV below the state with no net spin from which the search began, which is part of its gain on relaxing.", "With r²SCAN+rVV10, VASP also relaxed the states that are stable or nearly so in a larger supercell, of 96 atoms whose images lie 14.6 Å apart, and corrected them likewise. That changed their energies by −0.23 eV at +4, −0.14 eV at +3, −0.02 eV at +2 and +0.01 eV at +1. In that cell they and the perfect crystal were last relaxed with four k-points in place of one, which by itself changed their energies by up to 0.05 eV. DD-RSH-CAM wasn't run in that cell, and its energies at those charges are given the same changes. A still larger cell might move a level by up to as much again, either way. Any other charge takes the change of the nearest one that was repeated.", "As the Fermi level rises through the gap, the defect's charge goes from +3 to +2, then +1, then 0. (+3/+2) lies 0.36 eV above the valence-band top and 0.80 eV below the conduction-band bottom. (+2/+1) lies 0.96 eV above the valence-band top and 0.19 eV below the conduction-band bottom. (+1/0) isn't settled: at a charge of 0, a further electron may well be held like the one before it, but this method can't show by how much. It isn't known whether the defect can turn negative.", "Counting from the valence-band top, the study from r²SCAN+rVV10's energies, in HSE06's gap of 1.0 eV, has (+4/+3) at 0.13 eV; (+3/+2) at 0.50 eV; (+2/+1) at 0.68 eV; (+1/0) not settled. That puts (+4/+3) 0.91 eV, (+3/+2) 0.54 eV and (+2/+1) 0.36 eV below HSE06's conduction-band bottom.", "At a charge of +3, with one unpaired electron and 86% of the atoms' spin on one Ti, it has 4 As at 2.55 Å and 2 Al at 3.09 Å. At a charge of +2, with two unpaired electrons and 78% of the atoms' spin on one Ti, it has 4 As at 2.59 to 2.62 Å, 2 Al at 3.07 Å and 4 In at 3.10 to 3.14 Å. At a charge of +1, with three unpaired electrons and 69% of the atoms' spin on one Ti, it has 1 Al at 2.71 Å, 3 In at 2.84 Å and 6 As at 2.88 to 3.00 Å.", "The defect's own relaxation in DD-RSH-CAM gained 0.01 eV at +4, 0.00 eV at +3, 0.02 eV at +2, 0.00 eV at +1, 0.50 eV at 0, 0.02 eV at −1, 0.10 eV at −2, 0.06 eV at −3 and 0.40 eV at −4.", "At a charge of +3 the defect can capture an electron from the conduction-band bottom, which frees 0.80 eV. The atoms then move, by 1.8 amu^½ Å in mass-weighted distance, and give 0.15 eV to phonons, so the emission peaks at 0.65 eV. By the forces that set off that motion, the phonons' mean energy is 28 meV, and so the Huang–Rhys factor is 5.5. That makes the band 0.15 eV wide at half its height in the cold, and 0.22 eV at 300 K. The two states' parabolas cross 0.69 eV up, which is the classical barrier to capture without light. Any error in DD-RSH-CAM's gap passes into these energies. Stiff modes rule the phonons' mean energy, so the Huang–Rhys factor is a lower bound. This isn't the light of a transition within Ti's own d or f shells, which wasn't calculated. This hybrid's light, as it's calculated here, wasn't checked against measurement.", "Where Ti has a partly filled d or f shell, its levels are less sure, since its starting structures and spins come from semilocal functionals, and a hybrid too can misplace such a shell.", "These further numbers aren't settled. By DD-RSH-CAM's own states, at +4, +3, +2, +1, 0, −1, −2, −3 and −4, (+1/0) lies 1.19 eV inside the conduction band."]}, "run_times": ["HSE06 single point, with a search for lower states, in our DFT code, 2 runs (48 to 49 atoms): 197 to 830 s each on 8 vCPUs (AMD EPYC).", "HSE06 relaxation, with a search for lower states, in our DFT code, 12 runs (48 to 49 atoms): 168 to 2,291 s each on 8 vCPUs (AMD EPYC, Intel Xeon).", "HSE06 band edges of the host in our DFT code, 2 runs (8 atoms): 11 to 29 s each on 16 vCPUs (AMD EPYC, Intel Xeon).", "HSE06 relaxation of the host's own cell in our DFT code (8 atoms): 22 s on 8 vCPUs (Intel Xeon).", "DD-RSH-CAM single point, with a search for lower states, in our DFT code, 2 runs (48 to 49 atoms): 288 to 1,092 s each on 8 vCPUs (AMD EPYC, Intel Xeon).", "DD-RSH-CAM relaxation, with a search for lower states, in our DFT code, 12 runs (48 to 49 atoms): 293 to 2,991 s each on 8 vCPUs (AMD EPYC, Intel Xeon).", "DD-RSH-CAM band edges of the host in our DFT code, 2 runs (8 atoms): 16 to 19 s each on 16 vCPUs (AMD EPYC, Intel Xeon).", "DD-RSH-CAM relaxation of the host's own cell in our DFT code (8 atoms): 57 s on 8 vCPUs (Intel Xeon).", "HSE06 single point of a reference in our DFT code (2 atoms): 21 s on 8 vCPUs (AMD EPYC).", "r²SCAN+rVV10 single point, with a search for lower states, in our DFT code, 5 runs (48 to 49 atoms): 31 to 377 s each on 8 vCPUs (AMD EPYC, Intel Xeon).", "r²SCAN+rVV10 single point of a reference in our DFT code (2 atoms): 9 s on 8 vCPUs (AMD EPYC).", "G₀W₀ of the host in our DFT code (8 atoms): 101 s on 16 vCPUs (Intel Xeon).", "G₀W₀ of a doped supercell in our DFT code (49 atoms): 158 s on 16 vCPUs (Intel Xeon)."]}